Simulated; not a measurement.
{"formula": "In2V2O7", "space_group": "Fd-3m", "property": "relaxed structure and formation energy", "method": {"name": "r²SCAN+U (U = 1 eV on V)", "program": "dft", "known_error": "On oxides and halides with a U in our tests, it missed measured formation enthalpies by 0.03 eV per atom and volumes by 1% on average. Its competing phases and elements may have used any of our builds. Put on one zero, their energies agreed within 0.13 meV per atom in nine of ten, but about one magnetic run in fifty ended in another state."}, "notes": ["The hull is built from a list of measured and predicted phases of these elements, in the same method. Most of those were relaxed by a learned potential and then loosely by DFT, which in a few left the potential's cell as it was.", "The energies of the metals with a U, and of O₂, F₂ and Cl₂, each have a shift that is fitted to measured formation enthalpies.", "A label such as O1 counts that element's sites, in the structure's order.", "The formation energy is relative to tetragonal In, V's fitted energy and O₂'s fitted energy.", "Our list of phases has no other structure of this formula, so none was compared.", "In our tests on six oxides and oxyhalides of Ti or V with one d electron, the gap in r²SCAN with a U was 0.1 to 0.7 eV too narrow in three, but about 0.8 too wide in the three whose measured gaps are only 0.1 to 0.2 eV.", "r²SCAN+U can choose the wrong magnetic order, or give one to a crystal that really has none.", "A U can give moments to a compound with one d electron that really has none, as it does the metal SrVO₃, and VO₂, whose ions really pair."], "caution": "Some of these results are doubtful; see the notes after them.", "values": {"formation_energy_eV_per_atom": -2.157, "energy_above_hull_meV_per_atom": 69, "band_gap_eV": 0.62, "gap_is_direct": false, "least_direct_gap_eV": 1.08, "density_g_per_cm3": 6.18, "volume_Å3_per_atom": 10.84, "magnetic_order": "ferromagnetic", "kind_of_order_is_decided_in_this_method": true, "net_moment_μB_per_formula_unit": 2.0, "dimensions_of_bonding": 3, "is_polar": false, "nearest_neighbours_Å": {"V–O": 1.92, "In–O": 2.13}, "neighbours": {"In": "8 O (2 at 2.13 and 6 at 2.40 Å, the nearest two 180° apart)", "V": "6 O at 1.92 Å [VO₆ octahedron, angles 83 to 97°]", "O1": "4 In at 2.13 Å", "O2": "2 V at 1.92 Å (130° apart) and 2 In at 2.40 Å"}, "shortest_distances_of_other_pairs_Å": {"In–In": 3.48, "In–V": 3.48, "V–V": 3.48}, "lowest_mixture_of_other_formulas": [{"formula": "In2VO5", "space_group": "Pna2_1", "share_of_atoms": 0.606, "formation_energy_eV_per_atom": -2.137, "structure_is_from": "the Materials Project"}, {"formula": "V5O9", "space_group": "P-1", "share_of_atoms": 0.212, "formation_energy_eV_per_atom": -2.498}, {"formula": "InVO4", "space_group": "Cmcm", "share_of_atoms": 0.182, "formation_energy_eV_per_atom": -2.21, "structure_is_from": "the Materials Project"}], "energy_above_that_mixture_meV_per_atom": 69}, "structure": {"origin_choice": 2, "cell": {"a": 9.844}, "sites": [["In", "16c", 0, 0, 0], ["V", "16d", 0.5, 0.5, 0.5], ["O", "8a", 0.125, 0.125, 0.125], ["O", "48f", 0.4177, 0.125, 0.125]], "relaxed_in": "r²SCAN+U (U = 1 eV on V)", "before_relaxation": {"source": "a calculated one from the Alexandria database", "space_group": "Fd-3m", "origin_choice": 2, "cell": {"a": 9.996}, "sites": [["In", "16c", 0, 0, 0], ["V", "16d", 0.5, 0.5, 0.5], ["O", "8a", 0.125, 0.125, 0.125], ["O", "48f", 0.4174, 0.125, 0.125]]}}, "notes_on_the_results": {"notes": ["A learned potential took the relaxation's first steps, and DFT finished it. Its relaxation looked for no distortion of lower symmetry, except any that an order of spins or orbitals brings. A separate calculation of its harmonic phonons, in the same method, gave an imaginary mode. That may mean that the crystal would distort at 0 K, but in a metal or a magnet it can also be only an error of that calculation. These values are for the structure as given.", "Through its 8 O, In shares edges with 6 In and 6 V. Through its 6 O, V shares edges with 6 In, and corners with 6 V (V–O–V 130°).", "The relaxed crystal is itself among the listed phases, one built by analogy with a form of Mn₂In₂O₇.", "Occupations of the d shells' natural orbitals, out of 1 for each spin, with U = 1 eV on V: V, majority 0.96, 0.37 × 2, 0.18 × 2 and minority 0.31 × 2, 0.15 × 2, 0.10.", "The electrons with a U may settle in several states, and this is the lowest that a search found in this cell.", "The band gap is indirect, from X to Γ. Both edges of the gap belong to the majority spin. The least direct gap within one spin lies at a point near k = (0.17, 0, 0). Here k is in the reciprocal axes of the conventional cell."]}, "run_times": {"relaxation_and_ground_state": ["The learned potential PET-OMat, first guess at the structure, which DFT may not use (22 atoms): 7 s on 4 vCPUs (Intel Xeon).", "r²SCAN+U single point, 9 runs (22 atoms): from 13 s (4×4×4 k-mesh, light settings) to 29 s (6×6×6 k-mesh, spin-polarised) on 4 vCPUs (AMD EPYC), summing to 2.8 min.", "r²SCAN+U single point, 3 runs (44 atoms, spin-polarised): from 19 s (32 k-points, light settings) to 40 s (108 k-points) on 16 vCPUs (AMD EPYC), summing to 81 s.", "r²SCAN+U search for the lowest filling of the orbitals, 2 runs (22 atoms, 16 k-points, spin-polarised, light settings): 11 to 50 s each on 4 vCPUs (AMD EPYC).", "r²SCAN+U relaxation (22 atoms, 5×5×5 k-mesh, spin-polarised, 5 steps): 9 s on 16 vCPUs (AMD EPYC).", "r²SCAN+U single point with band energies, 3 runs (22 atoms, 6×6×6 k-mesh, spin-polarised): from 9 s (bands at 11 k-points) to 13 s (bands at 29 k-points) on 16 vCPUs (AMD EPYC), summing to 34 s.", "Together these used 49 vCPU-minutes."]}}